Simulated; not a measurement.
{"title": "A matched pair for the selective deposition of Ru: Ru(tmm)(CO)₃, with aniline as the inhibitor, on NiAl(110) and on SiO₂", "precursor": "Ru(tmm)(CO)₃ [tricarbonyl(trimethylenemethane)ruthenium]", "inhibitor": "aniline", "series": ["Selective deposition: Ru(tmm)(CO)₃ [tricarbonyl(trimethylenemethane)ruthenium], after aniline, on two surfaces. The first is each member in turn, and the second is amorphous SiO₂ with 4.1 OH per nm²"], "method": "Plane-wave PAW DFT, on periodic slabs. Learned potentials quenched any glass and proposed the poses and paths, and r²SCAN+rVV10 refined the lowest, so it gives the structures, bond lengths and charges. The other functionals' energies are single points on those structures, with hybrids only where the slab has a gap. A lower pose or path may exist, and only a few sorts of first reaction were searched. On a layer those were up to three sorts at what is left of the surface, and one attack on the inhibitor.", "known_errors": "Such calculations failed our test of whether they predict a measured selectivity. A kinetic rule, which we fixed beforehand, turned their energies into a call of growth on one surface, on the other, or with no selectivity. It was right for 22 of 50 published cases (44%), where always saying “no selectivity” is right for 25. Of the 25 selective cases it got 6 and had 3 backwards, and it called 9 of the other 25 selective. Where all the functionals agreed it was right for 19 of 38. On 24 further cases it got 11, as does that same guess. This tests the slabs, the energies and that rule together, and says nothing of any one energy's accuracy. The simpler comparisons of rates that are given here weren't tested themselves, and neither they nor the methods' agreement should be read as a forecast of whether or where a film grows. Each surface is one small, ideal patch, which is taken to stay as it is. A rate is that of the most reactive site that was found, however scarce, so a face with few such sites can seem as reactive as one with many. Steps, grain boundaries, dirt, later reactions, the precursor's decomposition in the gas and the growth of nuclei are left out, so a ratio of first steps' rates isn't a film's selectivity. This method's transition states missed our check against measurements: r²SCAN+rVV10 put 18 of 19, mostly of small molecules on silicon and metals, lower against the gas than experiments do, and was off by 0.38 eV on average (76% of their mean size, or 3.7 decades in a rate at 250 °C), and rev-vdW-DF2 by 0.30 eV (59%). A second check judged r²SCAN+rVV10's mean errors by pass marks that we fixed beforehand. Its measurements are mostly of small molecules, and its desorptions mostly of weakly bound ones, near 200 K. The 55 free-energy barriers to desorption from metals were 22% off, mostly too high, which passes, but is no better than guessing one value for all (rev-vdW-DF2 was 30% off, mostly too low, and misses). Without Au and Ag r²SCAN+rVV10's error is 32%, which would miss. The 31 on bare oxides and graphite were 18% off, which passes (rev-vdW-DF2 was 29% off, and misses). The 20 prefactors of desorption were 1.5 decades off, mostly too high, which only just passes, but is no better than guessing one value for all. The 16 free-energy barriers to a first reaction on metals were 26% off, mostly too low, which misses (rev-vdW-DF2 was 26% off, mostly too low, and misses). The 14 free-energy barriers to a layer's decomposition on metals were 51% off, mostly too high, which misses, and is no better than guessing one value for all (rev-vdW-DF2 was 50% off, and misses). The worst was four times too high, in a perfect layer that left its fragments no free site, and 3 more layers gave no value. The 10 chances that a precursor reacts at a collision were 4.2 decades off, too high in 8, which misses, and is no better than guessing one value for all (rev-vdW-DF2 was 4.0 decades off, too high in 8, and misses). About half of those references are our estimates from the dose that saturates a face, whereas the calculation is for its best site. The 12 chances that H₂ or CH₄ reacts at a collision with a metal were 1.6 decades off, too high in 12, which passes (rev-vdW-DF2 was 1.0 decades off, too high in 10, and passes). The 43 full layers' densities were 27% off, which misses. On metals the outcome was right for 42 of 43 molecules that react on heating, and 18 of 27 that leave whole, which misses. Another 5 of its slowest cases hadn't ended. No rate was checked for a precursor of Mo, Ru or Hf, on a native oxide, or for any precursor on a layer. The SiO₂ slab isn't in its lowest form. The values here count from the slab as it was prepared, unless they say otherwise.", "definitions": "Energies are electronic ones, in eV, with no zero-point term. A binding energy, a top and a reaction energy count from the surface and the molecule apart, and are negative where they lie lower. A reaction's top is its highest saddle, or what stands in for one, and its products may lie higher still. Its barrier is that top above the whole molecule's bound state, as it's given. No barrier was searched between that state and the gas or a path's start, so the desorption barrier is taken as the binding's size. A reaction's values are those of the site where its path was followed, and its product may lie lower at another. A table of the fastest reaction's rates takes each method's own fastest at each temperature. But on a layer each reaction's way in from the gas was followed too, and gives the top where it's the harder step. A star marks what is bound to the surface, and ·H a molecule or ligand that has taken up a hydrogen.", "rates": {"about": "Rates are by transition-state theory, from each named method's energies on r²SCAN+rVV10's structures, with a value for each temperature. The spread is the range of the methods' logarithms. rev-vdW-DF2 and optB88-vdW are close kin, so their agreement shows little. Gases are ideal, with their translation, rigid rotation, symmetry number and spin. Calculated vibrations are r²SCAN+rVV10's harmonic ones, of the whole molecule and of the surface's light atoms that it engages. A small imaginary one counts as real, and any under 50 cm⁻¹ is raised to that. Estimated vibrations come from a rule of ours, which turns a gas's rigid motions into soft vibrations and is fitted to calculated ones, so their prefactors are only typical ones. On 919 calculated states, most of them outside that fit, it misses the free energy's thermal part by 12% on average (about 13-fold in a rate at 280 °C), and by far more with bulky ligands, so it's shifted to match a like calculated state where there is one. For a bulky precursor that is bonded or reacting on an insulator's layer, that shift instead comes from fits of ours to how tightly its structure is held, made on about 4,000 calculated states. With each face left out in turn, they miss those states' thermal part by 5% on average (about threefold in a rate at 250 °C). They're less sure in the most crowded states, and at a top that is no saddle. On a conductor's layer the same fits are used, and are less sure, since they were made on insulators. They're corrected there by half of their mean miss on the clean face, for that precursor or else for others. Every site is taken to cover 0.2 nm², to match the calculated one, to ignore its neighbours and to trap each molecule that strikes it while it's empty. Desorption follows from that by detailed balance. “At once” marks a constant over kT/h, about 10¹³ s⁻¹, where this theory fails and no spread is given. A reaction's rate is how fast an unreacted site is converted for good, if that were its only reaction. A product can fall back until its by-product leaves, or until a further step uses it up, which is assumed to take a second. Only the time that a site spends unreacted is counted, so a rate can exceed that step's. An H atom that splits off an arriving molecule on a metal is assumed not to return. The rate includes the wait for a molecule, so it can't exceed the collisions, and methods that all reach that limit may still differ on the barrier. Tunnelling, other conformers and a weakly bound molecule's free gliding are left out, so the spread isn't the whole error. These are single steps on an ideal face, and not rates of growth.", "celsius": [150, 250, 350], "pressures_Pa": {"precursor": 10, "inhibitor": 100}}, "surfaces": {"NiAl(110)": {"is": "bare NiAl(110)", "work_function_eV": {"r²SCAN+rVV10": 4.87}}, "SiO₂": {"is": "amorphous SiO₂ with 4.1 OH per nm²", "note": "This is one patch of 1.5 nm² of one glass, whose sites differ from each other and from other patches'. It has strained small rings, and hollows about 5 Å deep.", "its_form_here": "These are the values of another form of the surface, 0.02 eV below the prepared one in r²SCAN+rVV10, to which it relaxed once a molecule was taken off.", "slab's_band_edges_from_the_vacuum_eV": {"r²SCAN+rVV10": {"highest_filled": -7.92, "lowest_empty": -1.73}, "HSE06-D3(BJ)": {"highest_filled": -8.86, "lowest_empty": -1.55}}}}, "precursor_on_the_clean_surfaces": {"NiAl(110)": {"cell": "0.92 nm², 64 atoms before the gas, 3×3 k-points and 540 eV", "doubts": ["Some of these results are doubtful; see the notes after them."], "whole_molecule": {"held_by": "4 bonds between its C and the face's Ni, 1 bond between its O and the face's Al, 2 bonds between its Ru and the face's Al, 2 bonds between its C and the face's Al and 2 bonds between its Ru and the face's Ni", "shortest_distances_Å": {"its C to the face's Ni": 1.84, "its O to the face's Al": 1.97, "its Ru to the face's Al": 2.71}, "its_most_stretched_bond": "Ru–C, by 50%", "bader_charge_of_the_bound_molecule_e": -1.97, "binding_energy_eV": {"r²SCAN+rVV10": -1.71, "rev-vdW-DF2": -1.21, "optB88-vdW": -1.05, "spread": "0.66 eV (39%)"}, "vibrations": "calculated", "desorption": {"log10_prefactor_per_second_at_250_C": 19.4, "log10_rate_constant_per_second": {"r²SCAN+rVV10": [-1.1, 2.9, 5.5], "rev-vdW-DF2": [4.9, 7.7, 9.6], "optB88-vdW": [6.7, 9.2, 10.8], "spread": [7.8, 6.3, 5.3]}}}, "fastest_reaction_by_r²SCAN+rVV10_at_250_C": {"equation": "Ru(tmm)(CO)₃ → C₇H₅O₃Ru* + H*, by C–H scission", "doubts": ["Some of these results are doubtful; see the notes after them."], "sort": "scission of one of its C–H bonds", "lengths_at_its_top_Å": {"C–H, parting": 1.82}, "bader_charge_of_the_gas's_atoms_at_its_end_e": -2.91, "reaction_energy_eV": {"r²SCAN+rVV10": -1.42, "rev-vdW-DF2": -0.85, "optB88-vdW": -0.65, "spread": "0.77 eV (54%)"}, "vibrations": "calculated and estimated", "log10_prefactor_per_second_at_250_C": 13.4, "notes_on_the_results": {"doubts": ["By r²SCAN+rVV10 at 250 °C its H could return within a second, so its rate holds only if that H is carried off.", "Its reaction energy is that of a lower form of the product, to which no way was calculated."]}}, "other_reactions": [{"equation": "Ru(tmm)(CO)₃ → Ru(CO)₃* + tmm*", "doubts": ["Some of these results are doubtful; see the notes after them."], "r²SCAN+rVV10": {"reaction_energy_eV": -1.88}, "notes_on_the_results": {"doubts": ["One of its bonds parts where no saddle was located, so its saddle is that of another stage.", "Its saddle is very loose, or another motion's.", "Its reaction energy is that of a lower form of the product, to which no way was calculated."]}}, {"equation": "Ru(tmm)(CO)₃ → Ru(tmm)(CO)₂* + CO*", "doubts": ["Some of these results are doubtful; see the notes after them."], "r²SCAN+rVV10": {"reaction_energy_eV": -2.06}, "notes_on_the_results": {"doubts": ["Another proposed path, which might be lower, came to nothing in DFT.", "Its reaction energy is that of a lower form of the product, to which no way was calculated."]}}], "notes_on_the_results": {"doubts": ["The bound molecule has a bond far longer than in the gas (Ru–C, by 50%), so it's only loosely called whole. Its binding, and the barriers that count from it, are those of a molecule that has already opened or partly come apart."]}}, "SiO₂": {"cell": "1.45 nm², 101 atoms before the gas, 1×1 k-points and 540 eV", "whole_molecule": {"held_by": "1 hydrogen bond between its O and the face's H", "shortest_distances_Å": {"its O to the face's H": 2.04}, "bader_charge_of_the_bound_molecule_e": 0.04, "binding_energy_eV": {"r²SCAN+rVV10": -0.86, "rev-vdW-DF2": -0.73, "optB88-vdW": -1.06, "HSE06-D3(BJ)": -0.93, "ωB97M-V": -0.89, "spread": "0.33 eV (38%)"}, "vibrations": "calculated", "desorption": {"log10_prefactor_per_second_at_250_C": 17.6, "log10_rate_constant_per_second": {"r²SCAN+rVV10": [8.8, 10.5, 11.6], "rev-vdW-DF2": [10.3, 11.7, 12.7], "optB88-vdW": [6.3, 8.5, 9.9], "HSE06-D3(BJ)": [7.9, 9.8, 11.0], "ωB97M-V": [8.4, 10.2, 11.4], "spread": [4.0, 3.2, 2.8]}}}, "fastest_reaction_by_r²SCAN+rVV10_at_250_C": {"equation": "O–H* + Ru(tmm)(CO)₃ → O–Ru(CO)₃(tmm·H)*", "doubts": ["Some of these results are doubtful; see the notes after them."], "sort": "addition of the face's O–H to its tmm ligand and its Ru", "lengths_at_its_top_Å": {"O–H, parting": 1.51, "H–C, forming": 1.3, "Ru–O, forming": 3.41}, "bader_charge_of_the_gas's_atoms_at_its_end_e": 0.73, "reaction_energy_eV": {"r²SCAN+rVV10": -1.23, "rev-vdW-DF2": -1.05, "optB88-vdW": -1.39, "HSE06-D3(BJ)": -1.19, "ωB97M-V": -1.33, "spread": "0.34 eV (28%)"}, "vibrations": "calculated", "log10_prefactor_per_second_at_250_C": 12.0, "notes_on_the_results": {"doubts": ["By r²SCAN+rVV10 at 250 °C its product mostly falls back, so its rate rests on the assumed further step, and would be higher if that is quicker.", "Its reaction energy is that of a lower form of the product, to which no way was calculated."]}}, "other_reactions": [{"equation": "Ru(tmm)(CO)₃ → Ru(tmm)(CO)₂* + CO", "doubts": ["Some of these results are doubtful; see the notes after them."], "r²SCAN+rVV10": {"reaction_energy_with_the_by_product_in_the_gas_eV": 0.93}, "notes_on_the_results": {"doubts": ["Its saddle is very loose, or another motion's."]}}]}}, "inhibitor_on_the_clean_surfaces": {"NiAl(110)": {"cell": "0.92 nm², 64 atoms before the gas, 3×3 k-points and 510 eV", "whole_molecule": {"held_by": "1 bond between its N and the face's Al", "shortest_distances_Å": {"its N to the face's Al": 2.16}, "its_most_stretched_bond": "N–C, by 3%", "bader_charge_of_the_bound_molecule_e": -0.07, "binding_energy_eV": {"r²SCAN+rVV10": -1.1, "rev-vdW-DF2": -0.98, "optB88-vdW": -1.07, "spread": "0.12 eV (11%)"}, "vibrations": "calculated", "desorption": {"log10_prefactor_per_second_at_250_C": 17.5, "log10_rate_constant_per_second": {"r²SCAN+rVV10": [5.8, 8.1, 9.6], "rev-vdW-DF2": [7.2, 9.2, 10.5], "optB88-vdW": [6.1, 8.3, 9.8], "spread": [1.4, 1.1, 0.9]}}}, "fastest_reaction_by_r²SCAN+rVV10_at_250_C": {"equation": "aniline → NHPh* + H*, by N–H scission", "doubts": ["Some of these results are doubtful; see the notes after them."], "sort": "scission of its N–H bond", "lengths_at_its_top_Å": {"N–H, parting": 1.52}, "bader_charge_of_the_gas's_atoms_at_its_end_e": -1.18, "reaction_energy_eV": {"r²SCAN+rVV10": -0.97, "rev-vdW-DF2": -0.75, "optB88-vdW": -0.8, "spread": "0.22 eV (23%)"}, "vibrations": "calculated", "log10_prefactor_per_second_at_250_C": 13.1, "notes_on_the_results": {"doubts": ["By r²SCAN+rVV10 at 250 °C its H could return within a second, so its rate holds only if that H is carried off."]}}, "other_reactions": [{"equation": "aniline → C₆H₆N* + H*, by C–H scission", "r²SCAN+rVV10": {"reaction_energy_eV": -0.73}}]}, "SiO₂": {"cell": "1.45 nm², 101 atoms before the gas, 1×1 k-points and 540 eV", "whole_molecule": {"held_by": "1 hydrogen bond between its N and the face's H", "shortest_distances_Å": {"its N to the face's H": 1.73}, "bader_charge_of_the_bound_molecule_e": 0.11, "binding_energy_eV": {"r²SCAN+rVV10": -1.13, "rev-vdW-DF2": -1.03, "optB88-vdW": -1.3, "HSE06-D3(BJ)": -1.16, "ωB97M-V": -1.17, "spread": "0.27 eV (24%)"}, "vibrations": "calculated", "desorption": {"log10_prefactor_per_second_at_250_C": 17.4, "log10_rate_constant_per_second": {"r²SCAN+rVV10": [5.1, 7.5, 9.0], "rev-vdW-DF2": [6.3, 8.5, 9.9], "optB88-vdW": [3.1, 5.8, 7.7], "HSE06-D3(BJ)": [4.7, 7.2, 8.8], "ωB97M-V": [4.7, 7.1, 8.7], "spread": [3.2, 2.7, 2.2]}}}, "fastest_reaction_by_r²SCAN+rVV10_at_250_C": {"equation": "OH* + aniline → NHPh* + H₂O", "doubts": ["Some of these results are doubtful; see the notes after them."], "sort": "condensation of its N–H with the face's O–H group", "lengths_at_its_top_Å": {"N–H, parting": 1.34, "O–H, parting": 1.34, "Si–N, forming": 1.85, "H–O, forming": 1.18}, "desorption_barrier_of_the_by_product_eV": {"r²SCAN+rVV10": 0.5, "rev-vdW-DF2": 0.38, "optB88-vdW": 0.46, "HSE06-D3(BJ)": 0.39, "ωB97M-V": 0.47, "spread": "0.12 eV (24%)"}, "vibrations": "calculated", "log10_prefactor_per_second_at_250_C": 11.8, "notes_on_the_results": {"doubts": ["An approximate top stands in for its transition state, so its rate is rough.", "Its top is a saddle that a separate search of ours found, and wasn't converged again here."]}}, "other_reactions": [{"equation": "aniline → NHPh* + H*, by N–H scission, opening one of the face's Si–O bonds", "r²SCAN+rVV10": {"reaction_energy_eV": -0.46}, "notes_on_the_results": {"doubts": ["At 250 °C its product mostly falls back."]}}]}}, "inhibitor_layers": {"NiAl(110)": {"form": "a layer of C₆H₆N from aniline, held by N–Al bonds (aniline → C₆H₆N* + ½ H₂)", "molecules_in_the_cell": 4, "molecules_per_nm2": 4.3, "height_Å": 6.2, "bonds_to_the_face": {"N–Ni": {"for_each_molecule": 0.8, "mean_Å": 2.08}, "N–Al": {"for_each_molecule": 1.0, "mean_Å": 1.93}}, "share_of_the_face_hidden_from_above": 0.98, "widest_opening_from_above_Å": 0.6, "widest_opening_with_one_missing_Å": 2.7, "energy_of_adding_the_first_eV": {"r²SCAN+rVV10": -0.54, "rev-vdW-DF2": -0.46, "optB88-vdW": -0.57, "spread": "0.11 eV (20%)"}}, "SiO₂": {"form": "a layer of C₆H₆N from aniline, held by N–Si bonds, in place of some of the face's OH (aniline + OH* → C₆H₆N* + H₂O)", "molecules_in_the_cell": 5, "molecules_per_nm2": 3.4, "height_Å": 3.9, "bonds_to_the_face": {"N–Si": {"mean_Å": 1.7}}, "hydrogen_bonds": {"the face's O–H to its N": {"for_each_molecule": 0.2, "mean_Å": 1.78}, "its N–H to the face's O": {"for_each_molecule": 0.2, "mean_Å": 2.17}}, "share_of_the_face_hidden_from_above": 0.81, "widest_opening_from_above_Å": 3.2, "widest_opening_with_one_missing_Å": 4.3, "energy_of_adding_the_first_eV": {"r²SCAN+rVV10": 0.11, "rev-vdW-DF2": 0.12, "optB88-vdW": -0.07, "HSE06-D3(BJ)": -0.05, "ωB97M-V": 0.0, "spread": "0.19 eV (173%)"}, "notes_on_the_results": {"doubts": ["By r²SCAN+rVV10 this form wouldn't be taken up in 100 s at 100 Pa and then stay for a second, between 100 and 300 °C, so the layer may not form.", "At 200 °C, with the inhibitor at 100 Pa and what it gives off at 0.1 Pa, this layer's free energy is about 0.4 eV a cell above that of a layer of 1 molecule, by r²SCAN+rVV10 and a lone molecule's thermal terms. So it would fill only with more of the inhibitor, or less of that gas."]}}}, "precursor_on_a_full_layer": {"NiAl(110)": {"cell": "0.92 nm², with 116 atoms in the slab and its layer, 2×2 k-points and a cutoff of 540 eV", "not_searched": ["The clean face's reaction Ru(tmm)(CO)₃ → Ru(tmm)(CO)₂* + CO* wasn't searched here."], "whole_molecule": {"held_by": "no bond or hydrogen bond, going by distances", "shortest_distances_Å": {"its H to an inhibitor's C": 2.66}, "height_of_its_Ru_above_the_undisturbed_layer's_highest_heavy_atom_Å": 3.1, "bader_charge_of_the_bound_molecule_e": -0.01, "binding_energy_eV": {"r²SCAN+rVV10": -0.44, "rev-vdW-DF2": -0.35, "optB88-vdW": -0.55, "spread": "0.20 eV (45%)"}, "vibrations": "estimated", "desorption": {"log10_rate_constant_per_second": {"r²SCAN+rVV10": ["at once", "at once", "at once"], "rev-vdW-DF2": ["at once", "at once", "at once"], "optB88-vdW": [12.3, "at once", "at once"]}}}}, "SiO₂": "It wasn't calculated, since this layer isn't shown to stay at any of these temperatures, by any of the methods."}, "precursor_on_a_layer_with_one_molecule_missing": {"NiAl(110)": {"cell": "0.92 nm², with 103 atoms in the slab and its layer, 2×2 k-points and a cutoff of 540 eV", "not_searched": ["No attack on the inhibitor was searched, since none of the usual sorts suits it and this precursor.", "The clean face's reaction Ru(tmm)(CO)₃ → Ru(tmm)(CO)₂* + CO* wasn't searched here.", "The products of scission of its Ru–tmm bond didn't keep their bonds as DFT relaxed them."], "whole_molecule": {"held_by": "no bond or hydrogen bond, going by distances", "shortest_distances_Å": {"its O to an inhibitor's H": 2.33}, "height_of_its_Ru_above_the_undisturbed_layer's_highest_heavy_atom_Å": 1.3, "bader_charge_of_the_bound_molecule_e": -0.03, "binding_energy_eV": {"r²SCAN+rVV10": -0.59, "rev-vdW-DF2": -0.51, "optB88-vdW": -0.79, "spread": "0.28 eV (47%)"}, "vibrations": "estimated", "desorption": {"log10_prefactor_per_second_at_250_C": 17.6, "log10_rate_constant_per_second": {"r²SCAN+rVV10": [11.8, 12.9, "at once"], "rev-vdW-DF2": [12.8, "at once", "at once"], "optB88-vdW": [9.5, 11.0, 12.1], "spread": [3.3, null, null]}}}, "fastest_reaction_by_r²SCAN+rVV10_at_250_C": {"equation": "Ru(tmm)(CO)₃ → C₇H₅O₃Ru* + H*, by C–H scission", "doubts": ["Some of these results are doubtful; see the notes after them."], "sort": "scission of one of its C–H bonds", "lengths_at_its_top_Å": {"C–H, parting": 1.66}, "reaction_energy_eV": {"r²SCAN+rVV10": 0.01, "rev-vdW-DF2": 0.18, "optB88-vdW": -0.19, "spread": "0.37 eV"}, "vibrations": "estimated", "log10_prefactor_per_second_at_250_C": 11.0, "notes_on_the_results": {"doubts": ["By r²SCAN+rVV10 at 250 °C its H could return within a second, so its rate holds only if that H is carried off."]}}}, "SiO₂": "It wasn't calculated, since this layer isn't shown to stay at any of these temperatures, by any of the methods."}, "comparison": {"about": "These are calculated steps on ideal slabs, and no forecast of whether or where a film grows, even where the methods agree. A rule that we built on such steps called 22 of 50 published cases of selective deposition rightly (44%), where always saying “no selectivity” gets 25. What follows comes from the same states as the rates above. The precursor's uptake is how often an empty site gains it for at least a second. Where the bound molecule stays that long, every collision is assumed to count, less any that a calculated saddle before that state turns back. Otherwise it's the collisions times the chance of its likeliest reaction that leaves its central atom there. It has a range where a product can fall back or carry that atom off, or where the whole molecule, if it ignored its neighbours, would fill most sites but leaves within a second, as the further step that uses that state up takes a second or no time. Where r²SCAN+rVV10 has a by-product leave within that second, its calculated exit is the further step, and gives no range. By our own criterion the inhibitor stays where a lone molecule takes the layer's form within 100 s at 100 Pa, and then can't return to the gas within a second. A form that loses an H to a metal, or an acidic one to a bare metallic nitride's N or a metal's adsorbed O (whose hop to the metal is assumed), stays instead unless it's over 0.2 eV uphill in free energy, with that H adsorbed or gone as H₂ at 0.1 Pa, and always where we lack the H's energy. The layer is then taken to be complete, unless heat removes one of its molecules, or takes one over the top of a scission on a metal (other than a β hydrogen's), within a second, which may only thin it, and the precursor then has no rate. Nor has it where a form that wouldn't last crosses such a top, or loses one of two fragments other than H, sooner than it returns to the gas. Otherwise, where no form stays the surface is taken to be clean, though a few molecules may still break there, and where only another form does, whose layer wasn't calculated, the precursor has no rate. A layer is full by our own cut-off on what a further molecule gains, and a missing molecule's site is as it was before the inhibitor came. Further bonds, cross-links and reactions of a molecule's leftover ligands are left out, and only a few sorts of loss were searched. A form that has given off a by-product is assumed not to return, though on a hydroxylated oxide it might, by taking a neighbouring OH's proton.", "the_inhibitor's_fate": {"NiAl(110)": {"note": "These leave out its decomposition, which has no calculated rate.", "r²SCAN+rVV10": ["stays unless it decomposes", "stays unless it decomposes", "stays only if its by-product can't return"], "rev-vdW-DF2": ["stays unless it decomposes", "stays unless it decomposes", "doesn't stay"], "optB88-vdW": ["stays unless it decomposes", "stays unless it decomposes", "stays unless it decomposes"]}, "SiO₂": {"r²SCAN+rVV10": ["reacts too slowly to stay", "reacts too slowly to stay", "reacts too slowly to stay"], "rev-vdW-DF2": ["reacts too slowly to stay", "reacts too slowly to stay", "reacts too slowly to stay"], "optB88-vdW": ["reacts too slowly to stay", "reacts too slowly to stay", "reacts too slowly to stay"], "HSE06-D3(BJ)": ["reacts too slowly to stay", "reacts too slowly to stay", "reacts too slowly to stay"], "ωB97M-V": ["reacts too slowly to stay", "reacts too slowly to stay", "reacts too slowly to stay"]}}, "log10_of_the_precursor's_uptake_on_NiAl(110)_over_that_on_SiO₂": {"without the inhibitor": {"r²SCAN+rVV10": [7.6, 8.0, "7.0 to 9.6"], "rev-vdW-DF2": [8.5, "6.9 to 9.6", "5.7 to 11.0"], "optB88-vdW": [4.5, "3.9 to 5.6", "1.5 to 8.3"], "spread": [4.0, 4.1, 5.5]}}, "at_250_C": {"the inhibitor": "By r²SCAN+rVV10, on NiAl(110) the inhibitor stays unless it decomposes, and on SiO₂ it reacts too slowly to stay. On NiAl(110) the layer's form lasts only if the H that it loses is carried off. On NiAl(110) no rate is given for the layer's loss by heat or H₂. On SiO₂ the inhibitor would react in about 10^4.9 s, so a longer dose or a slightly lower barrier would leave some of it. On SiO₂ the inhibitor's own barrier is rough, as its top is no saddle.", "without the inhibitor": "By r²SCAN+rVV10, on NiAl(110) the precursor is taken up by reacting (Ru(tmm)(CO)₃ → C₇H₅O₃Ru* + H*, by C–H scission), at about 10^4 s⁻¹. On NiAl(110) part of that reaction's way has no calculated top, so the rate may be too high. On NiAl(110) that holds only if the H that it loses doesn't return. On SiO₂ the precursor is taken up by reacting (O–H* + Ru(tmm)(CO)₃ → O–Ru(CO)₃(tmm·H)*), at about 10^-4 s⁻¹. Its calculated uptake is at least tenfold faster on NiAl(110) by all 3 methods."}}, "run_times": {"about": "Measured hours of all the calculations that this pair draws on, most of which other records share. A card is a GPU.", "programs": ["dft", "dft", "PET-MAD-S 1.6.0", "simple-dftd3 1.7"], "r²SCAN+rVV10": {"core_hours": 1614.71}, "rev-vdW-DF2": {"core_hours": 58.93}, "optB88-vdW": {"core_hours": 72.39}, "HSE06-D3(BJ)": {"core_hours": 3.92, "card_hours": 0.13}, "ωB97M-V": {"core_hours": 11.46, "card_hours": 0.27}, "searches, and other runs": {"core_hours": 352.77, "card_hours": 0.22}}}